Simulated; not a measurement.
{"molecule": "Ge(OH)(OiPr)", "what": "The cross section and rate for the ionisation of hydroxo(isopropoxo)germanium by electrons, with its polarisability, in the gas", "formula": "C3H8GeO2", "ligands": {"OH": "hydroxo", "OiPr": "isopropoxo"}, "about": "Each species is calculated as one molecule in vacuum, in its lowest form found. Molecules are chosen to fill series, and some have never been made.", "series": ["The ions of M(OH)(OiPr), in the gas", "The ions of Ge(OH)X, in the gas"], "method": {"structure": "The lowest form found of the neutral, a singlet, from starts that the learned potential OrbMol-v2 proposed. It was relaxed in ωB97X-D3(BJ), in PySCF.", "cross_section": "The binary-encounter-Bethe (BEB) model of Kim and Rudd (Phys. Rev. A 50, 3954), a formula with no fitted constant, on the binding and kinetic energies of Hartree–Fock orbitals from PySCF 2.15.1. Those are in def2-TZVP. The level with the largest share (90%) of the orbital that ωB97X-D3(BJ)'s ion lacks is moved to ωB97M-V's vertical ionisation energy, as is any that lies above that, and the others keep Hartree–Fock's energies, which are often too deep. The rates depend strongly on those levels, so they're rougher than the peak. It's the total over all the ions that a collision gives, but leaves out excitation followed by autoionisation. Orbitals of like energies are listed together. Atoms beyond Ne have that basis uncontracted, and SBKJC core potentials, after Huo and Kim (Chem. Phys. Lett. 319, 576). Ionisation from those cores is left out.", "on_G₀W₀'s_levels": "The same sum, on ωB97X-D3(BJ)'s orbitals in that basis, with their binding energies from PySCF's G₀W₀ (density-fitted, by analytic continuation), and with no level moved. Each estimates a band of the photoelectron spectrum, without spin–orbit coupling, though beyond about 20 eV a real band often breaks up into satellites. Levels that DFT puts deeper than 40 eV only keep DFT's energies, and are marked so. A level's make-up is Löwdin's, in the free atoms' orbitals.", "dipole_and_polarisability": "ωB97M-V without its VV10 term, in PySCF, with all electrons in x2c-TZVPPall and diffuse functions. The polarisability is the electronic part alone, from the dipole in small static fields."}, "checks_against_measurements": ["On 13 measured peak cross sections of main-group molecules (etchants, CO2 and halides of Si, Ga, Ge and Sn), BEB on Hartree–Fock's levels is off by a mean of 1.54 Å² (20.6%), and it misses the limits that were set beforehand (20% in values, 50% in their differences, and 85% of those with the right sign). Its mean signed error is -9.8%, and its largest is 3.71 Å². Its differences between related molecules are 38% off, and 10 of the 11 that are clearly not zero have the right sign. On those 13, BEB on G₀W₀'s levels is off by 22.7%, and misses the limits too. On 7 more (alcohols, oxides of nitrogen and C2H2), which are too few to judge, the two are off by 12.5% and 20.6%, or 16.1% and 19.5% with a rough value for SiMe4.", "The rates, and the cross sections away from the peak, aren't checked.", "On 240 measured photoelectron bands up to 20 eV, of 50 small closed-shell molecules with no metal (matched in order), G₀W₀ is off by a mean of 0.24 eV (1.6%) and at most 1.0 eV, which passes the limit of 3% that was set beforehand. On 58 measured first bands of closed shells, many with heavy atoms, G₀W₀ is off by a mean of 0.15 eV (1.3%) and at most 0.5 eV, which passes the limit of 3% that was set beforehand. Radicals' aren't checked.", "On 16 measured polarisabilities (of hydrides, halides, three metallocenes and OsO4), ωB97M-V is off by a mean of 0.31 Å³ (3.6%), which passes the limit of 6% that was set beforehand, as do its trends. It had no case like this one, so this counts as unchecked."], "vertical_ionisation_energy_eV": {"ωB97M-V": 9.75, "PBE0-D3(BJ)": 9.53, "r²SCAN-D4": 9.42, "B2GP-PLYP-D3(BJ)": 9.79, "CCSD(T)": 9.88}, "Hartree–Fock_orbitals_[binding_eV,kinetic_eV,electrons]": [[10.3, 28.6, 2, "moved to the ionisation energy"], [11.9, 52.9, 2], [12.6, 37.8, 2], [13.6, 51.0, 4], [13.9, 36.7, 2], [14.7, 27.3, 2], [14.8, 41.4, 2], [15.4, 38.8, 2], [16.3, 35.5, 2], [16.8, 33.1, 2], [18.1, 42.9, 2], [19.7, 34.5, 2], [21.7, 39.2, 2], [25.5, 35.1, 2], [28.3, 40.1, 2], [35.4, 71.9, 2], [36.4, 66.6, 2], [305.9, 436.0, 6], [559.0, 794.5, 4]], "BEB_cross_section_Å²": {"10 eV": 0.0365, "12 eV": 0.353, "15 eV": 1.36, "20 eV": 4.22, "30 eV": 8.76, "50 eV": 12.8, "70 eV": 13.8, "100 eV": 13.7, "200 eV": 11.1, "500 eV": 6.61, "1000 eV": 4.03}, "its_peak": {"eV": 80, "Å²": 13.9}, "BEB_rate_coefficient_for_Maxwellian_electrons_m³_per_s": {"kT = 2 eV": {"value": 2.3e-16, "with_the_methods'_highest_and_lowest_ionisation_energies": [2.2e-16, 2.7e-16]}, "kT = 3 eV": {"value": 2.1e-15, "with_the_methods'_highest_and_lowest_ionisation_energies": [2e-15, 2.3e-15]}, "kT = 5 eV": {"value": 1.5e-14, "with_the_methods'_highest_and_lowest_ionisation_energies": [1.5e-14, 1.6e-14]}, "kT = 10 eV": {"value": 8.6e-14, "with_the_methods'_highest_and_lowest_ionisation_energies": [8.6e-14, 8.8e-14]}}, "on_G₀W₀'s_levels": {"G₀W₀_levels_[binding_eV,kinetic_eV,electrons,make-up]": [[9.9, 36.4, 2, "38% O 2p, 29% Ge 4s"], [10.5, 57.6, 2, "72% O 2p, 20% C 2p"], [11.7, 41.0, 2, "33% O 2p, 28% C 2p"], [12.1, 51.1, 2, "77% O 2p"], [12.5, 54.1, 2, "62% O 2p"], [13.0, 34.2, 2, "53% C 2p, 31% H 1s"], [13.5, 40.4, 2, "38% C 2p, 37% O 2p"], [14.0, 27.8, 2, "59% C 2p, 37% H 1s"], [14.3, 37.1, 2, "34% C 2p, 24% H 1s"], [15.0, 33.9, 2, "59% C 2p"], [15.6, 32.6, 2, "59% C 2p, 20% H 1s"], [16.8, 42.5, 2, "51% O 2p, 21% C 2p"], [18.0, 33.1, 2, "38% O 2p, 22% Ge 4s"], [19.5, 40.4, 2, "25% C 2s, 25% H 1s"], [22.6, 36.0, 2, "48% C 2s, 32% H 1s"], [24.6, 41.7, 2, "52% C 2s, 21% H 1s"], [30.5, 69.1, 4, "68% O 2s"], [279.9, 435.5, 6, "99% C 1s", "DFT's"], [522.6, 793.8, 4, "100% O 1s", "DFT's"]], "BEB_cross_section_Å²": {"10 eV": 0.0108, "12 eV": 0.413, "15 eV": 1.9, "20 eV": 5.32, "30 eV": 10.4, "50 eV": 14.6, "70 eV": 15.6, "100 eV": 15.4, "200 eV": 12.3, "500 eV": 7.31, "1000 eV": 4.45}, "its_peak": {"eV": 77, "Å²": 15.7}, "BEB_rate_coefficient_for_Maxwellian_electrons_m³_per_s": {"kT = 2 eV": 3e-16, "kT = 3 eV": 2.7e-15, "kT = 5 eV": 1.9e-14, "kT = 10 eV": 1e-13}, "agreement": "Its first level, at 9.91 eV, is 2% above ωB97M-V's vertical ionisation energy. Its peak is 13% above that on Hartree–Fock's levels, and its rate at kT = 3 eV is 27% above theirs."}, "in_ωB97M-V": {"dipole_moment_D": 2.11, "mean_polarisability_Å³": 11.7}, "atoms_in_ωB97X-D3(BJ)_Å": "Ge 0.000 0.000 0.000; O 0.222 -1.764 0.039; H 1.135 -2.018 -0.156; C 3.196 2.041 0.472; C 2.133 1.730 -0.574; C 2.641 1.913 -1.998; O 1.702 0.377 -0.407; H 3.553 3.079 0.375; H 4.055 1.362 0.351; H 2.792 1.906 1.488; H 1.273 2.413 -0.416; H 1.847 1.688 -2.726; H 3.485 1.231 -2.188; H 2.982 2.948 -2.164", "run_times": ["ωB97X-D3(BJ) relaxations of a neutral species, with its vibrations, and its single points in four functionals and with spin–orbit coupling, and its ions at that structure, its Hartree–Fock orbitals and its dipole in small fields, in PySCF (14 atoms): 399 s on 8 vCPUs (Intel Xeon).", "ωB97X-D3(BJ) single points of a neutral and its cation, with the neutral's Hartree–Fock orbitals and G0W0 levels, in PySCF (14 atoms): 62 s on 4 vCPUs (Intel Xeon)."]}